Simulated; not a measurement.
{"title": "F₂ breaking the last Si–Si back bond of (*Si)SiF₃, on Si(100)-(2×1), with one F on each dimer atom (after 2 F₂)", "sort": "cleavage of the last back bond", "process": "chemical etching, by neutral molecules or atoms in a vacuum, with no ions, light or solvent", "equation": "(*Si)SiF₃ + F₂(g) → *SiF + SiF₄(g)", "notation": "A star marks an atom that is bound to the rest of the solid, a dot a dangling bond, and (g) one molecule or atom in the gas.", "surface": "Si(100)-(2×1), with one F on each dimer atom. The surface had already been through (*Si)₂(*SiF)SiF + F₂(g) → (*Si)₂SiF₂ + *SiF₂. Then came (*Si)₂SiF₂ + F₂(g) → (*Si)SiF₃ + *SiF. Each earlier step gave the lowest such product that a search found, whatever its barrier.", "molecules": ["F₂, fluorine"], "series": [{"series": "A molecule breaks one of a surface atom's bonds (the proton's relay: none; the surface: Si(100)-(2×1), with one F on each dimer atom; the site: 1; the bond: to *Si (a back bond); the atom's end groups: F₃; the atom's bonds to the solid: 1; the earlier steps: 2 × F₂)", "what_changes": "the etchant", "here": "F₂"}, {"series": "A molecule breaks one of a surface atom's bonds (the etchant: F₂; the proton's relay: none; the surface: Si(100)-(2×1), with one F on each dimer atom; the site: 1; the bond: to *Si (a back bond); the atom's end groups: F₃; the atom's bonds to the solid: 1; the earlier steps: 2 × F₂)", "what_changes": "the reacting element", "here": "Si"}, {"series": "A molecule breaks one of a surface atom's bonds (the etchant: F₂; the proton's relay: none; the surface: Si(100)-(2×1), with one F on each dimer atom; the site: 1; the atom's end groups: F₃; the atom's bonds to the solid: 1; the earlier steps: 2 × F₂; the kind of bond: one to the solid)", "what_changes": "the atom's replaced neighbours", "here": "none, bond to *Si (a back bond)"}, {"series": "A molecule breaks one of a surface atom's bonds (the etchant: F₂; the proton's relay: none; the atom's end groups: F₃; the atom's bonds to the solid: 1; the earlier steps: 2 × F₂; the kind of bond: one to the solid)", "what_changes": "the surface and its site", "here": "Si(100)-(2×1), with one F on each dimer atom; site 1; (*Si)SiF₃; bond to *Si (a back bond)"}, {"series": "A molecule breaks one of a surface atom's bonds (the etchant: F₂; the proton's relay: none; the surface: Si(100)-(2×1), with one F on each dimer atom; the site: 1; the atom's end groups at first: F; the kind of bond: one to the solid; the earlier steps' gas: F₂)", "what_changes": "the number of earlier steps on that atom, and where an atom has unlike bonds the one that breaks", "here": "2, (*Si)SiF₃, bond to *Si (a back bond)"}, {"series": "A molecule breaks one of a surface atom's bonds (the etchant: X₂; the proton's relay: none; the surface: Si(100)-(2×1), with one X on each dimer atom; the site: 1; the bond: to *Si (a back bond); the atom's end groups: X₃; the atom's bonds to the solid: 1; the earlier steps: 2 × X₂)", "what_changes": "the halogen X", "here": "F"}], "method": {"slab": "The slab was cut from the bulk crystal, with 7 atomic layers and an H-capped back. The lowest 2 layers and their H are held. For this record DFT relaxed all but the 32 held atoms of the slab's 84 (Si₅₆H₁₆F₁₂), in a periodic cell of 10.87 by 10.87 Å at 90° (1.18 nm²) that is 22.5 Å high.", "dft": "Plane-wave PAW DFT, with a cutoff of 570 eV (around which the plane waves fade out), a 2×2 mesh of k-points shifted from Γ by 0.5 and 0.5 of a step, Gaussian smearing of 0.01 eV and a dipole correction. Each gas is one molecule in a box, at the same cutoff. Structures were converged on r²SCAN+rVV10's own forces, to 0.03 eV/Å unless a doubt says otherwise, by our optimiser, in which a learned potential only chooses the next point. Each energy is then a single point with a search for lower electronic states, magnetic ones included. The values in HSE06-D3(BJ), rev-vdW-DF2, RPBE and ωB97M-V are such single points on r²SCAN+rVV10's structures, and not those methods' own minima or saddles. RPBE has no dispersion term, so can put a state that dispersion binds, as it does a large adsorbed molecule, far too high.", "search": "Paths were searched with the potential PET-MAD (PET-MAD-S 1.6, learned from r²SCAN without spin), with D3(BJ) added. From 1 choice of reacting atoms it relaxed 80 poses with the bonds half made, tried to climb from 6 of them to saddles, and drove the bonds from 26 other starts, and found 0 paths. A path, or another reaction altogether, may exist. Beside those counts, a second search from 27 new starts, with another learned potential, offered DFT no further path. Paths that begin after some other reaction were refused. That was so for 8 of the first search's tries, so another reaction may come first. The lowest product was also sought by a second search, from new starts. In a further try DFT led the etchant to the bond along 1 open line, which PET-MAD had helped to choose. On a line, one of the etchant's atoms was held near points 0.2 Å apart while the rest relaxed roughly, and was then let go. Saddles were sought freely from the humps of any line that ended as asked. Of 1 start, 1 gave the step's new bonds with no other change, and none took the etchant to another atom or bond. On 1 line of the former, the saddle that was found led elsewhere. That gave no whole path that could be used.", "zero_point_terms": "They are harmonic, from the vibrations of 13 atoms at and around the reacting bonds, with all the others held.", "warnings": "The optimiser's points go through the program's interface for dynamics, which can warn of a trajectory's energy whenever the search jumps to an unrelated structure. A real change of electronic state at a given structure shows against its single point, and is then listed as a doubt."}, "known_errors": ["Where 17 saddles from the same search were set against experiments, mostly for small molecules on silicon and metals, r²SCAN+rVV10's energy from the gas was off by 0.38 eV on average (70% of their mean size), and too low in 16. Against seven measured activation energies of eliminations from silanes, halodisilanes and germanes in the gas, r²SCAN+rVV10 with zero-point terms was off by 0.18 eV on average (8%), and missed our mark on the changes between like reactions (0.28 eV off, or about 100% of their mean size). On those molecules ωB97M-V (7%) and CCSD(T) (5%) met our marks. The highest step of one atom's removal didn't predict the measured activation energies of eight whole etches of Si and SiO₂, and missed our mark. Three of those, all by halogens or their atoms, had a stage for which no path to a stable product was found, and the other five were off by 0.8 eV on average (about 80%).", "In a random 44 steps with a whole barrier, a harder search from another seed moved that by a mean 0.04 eV (3%), and lowered no highest saddle by over 0.05 eV, but in two it found only a barrier 0.3 or 0.5 eV (5 or 48%) higher. Of eight with a partial or stray path, it lowered one by 1.05 eV (75% of those barriers' mean). Of 11 with no barrier, it gave a saddle in one. ", "Energies are electronic ones, extrapolated to no smearing, with no zero-point, thermal or entropy terms and no spin–orbit coupling. They hold for this slab and coverage, and the slab's size wasn't varied for this case.", "A surface that earlier steps prepared may not be in its lowest form. ", "The earlier steps leave the group in a pit, where its neighbours' new atoms can press on it, and its leaving relieves that strain. "], "doubts": ["In this step both of the molecule's halves form new bonds. A step in which one atom is taken and the rest escapes as a radical wasn't searched, and may be easier."], "reacting_bonds": {"mechanism_searched": "The reacting Si atom gains F, and the Si atom from which it parts gains F.", "where_the_product's_search_began": "directly", "bonds_to_form": ["Si49–F85", "Si41–F86"], "bonds_to_break": ["F85–F86", "Si49–Si41"]}, "outcome": "No path for this step was found, so the barrier is unknown. The search ended thus: “The search with the potential found no path.” The product is the lowest that a separate search with the potential found, relaxed by DFT. One line along which DFT led the etchant did end with the step's bonds made and parted, though it gave no saddle that leads there. In r²SCAN+rVV10 its rough points rose by up to 0.77 eV, and its top lay at +0.71 eV from the reactants apart. So from that line's start the barrier is probably no higher than that rise.", "values": [{"quantity": "barrier", "definition": "No path was found.", "eV": null}, {"quantity": "reaction energy", "definition": "The energy of the products apart less that of the reactants apart. It's negative where the step releases energy.", "eV": {"r²SCAN+rVV10": -7.78, "HSE06-D3(BJ)": -7.65, "rev-vdW-DF2": -7.49, "RPBE": -7.89, "ωB97M-V": -7.82}, "agreement": "The slab's 4 methods with dispersion agree on the sign, and span 0.33 eV, or 4% of r²SCAN+rVV10's value. RPBE, without dispersion, has the same sign as r²SCAN+rVV10.", "zero_point_term_to_add_eV": {"r²SCAN+rVV10": 0.07}}], "states": {"about": "All of these are r²SCAN+rVV10's, unless a key names another method. An atom's number is its place in the cell, and a bonded neighbour is any atom within about 1.3 times the sum of the covalent radii, which at a saddle can be a mere contact. Bader's charges are left out where their basins were doubtful, and on a slab with covalent bonds between like atoms, where their signs can mislead. Löwdin's are on another scale, and are too positive by the electrons that their orbitals miss, as their mean shows. A slab's gap and edges are those of the whole thin slab at its k-points, surface states and underside included, so they aren't the material's own. Those points omit Γ, so they can overstate even the slab's gap, and serve only to compare states. Where a molecule has no bound empty level, its LUMO is a state of its box. The dipole is the whole cell's, and is positive where its positive end is on top.", "in_order": [{"state": "the surface before the step", "is": "a minimum", "lengths_Å": {"Si49–Si41": 2.33}, "bonded_neighbours_Å": {"Si41": "Si49 2.33, Si50 2.35, Si34 2.36, Si37 2.37", "Si49": "F81 1.57, F73 1.59, F83 1.59, Si41 2.33"}, "loewdin_charges_e": {"Si41": -0.11, "Si49": 1.7, "mean of all atoms": 0.05}, "gap_eV": {"r²SCAN+rVV10": 1.62, "HSE06-D3(BJ)": 2.08}, "band_edges_from_the_vacuum_eV": {"r²SCAN+rVV10": {"highest_filled": -6.85, "lowest_empty": -5.24}, "HSE06-D3(BJ)": {"highest_filled": -7.24, "lowest_empty": -5.17}}, "dipole_e_Å": -1.06}, {"state": "the arriving gas", "is": "a molecule of F₂", "lengths_Å": {"F85–F86": 1.4}, "bonded_neighbours_Å": {"F85": "F86 1.40", "F86": "F85 1.40"}, "loewdin_charges_e": {"F85": 0.02, "F86": 0.02, "mean of all atoms": 0.02}, "homo_lumo_gap_eV": {"r²SCAN+rVV10": 4.73, "HSE06-D3(BJ)": 7.19}}, {"state": "the surface after the step", "is": "a minimum", "lengths_Å": {"Si41–F86": 1.61}, "bonded_neighbours_Å": {"Si41": "F86 1.61, Si37 2.33, Si50 2.33, Si34 2.37", "F86": "Si41 1.61"}, "loewdin_charges_e": {"Si41": 0.64, "F86": -0.46, "mean of all atoms": 0.05}, "gap_eV": {"r²SCAN+rVV10": 1.55, "HSE06-D3(BJ)": 2.02}, "band_edges_from_the_vacuum_eV": {"r²SCAN+rVV10": {"highest_filled": -6.81, "lowest_empty": -5.26}, "HSE06-D3(BJ)": {"highest_filled": -7.19, "lowest_empty": -5.18}}, "dipole_e_Å": -1.04}, {"state": "the leaving gas", "is": "a molecule of SiF₄", "lengths_Å": {"Si49–F85": 1.56}, "bonded_neighbours_Å": {"Si49": "F83 1.56, F85 1.56, F81 1.56, F73 1.56", "F85": "Si49 1.56"}, "loewdin_charges_e": {"Si49": 2.19, "F85": -0.47, "mean of all atoms": 0.06}, "homo_lumo_gap_eV": {"r²SCAN+rVV10": 10.51, "HSE06-D3(BJ)": 11.53}}]}, "structures": {"about": "Positions in Å of the reacting groups and the atoms that hold them, with the vacuum along +z. The minima and saddles are r²SCAN+rVV10's. The slab is periodic in its plane, so two bonded atoms may be printed a cell apart.", "the surface before the step": "Si34 2.75 8.23 12.44; Si37 5.33 5.40 12.38; Si41 4.17 6.91 13.78; Si49 2.85 6.69 15.69; Si50 6.05 7.75 14.92; F73 2.82 8.19 16.21; F81 3.38 5.80 16.87; F83 1.30 6.37 15.47", "the surface after the step": "Si34 2.72 8.12 12.46; Si37 5.49 5.43 12.22; Si41 4.26 6.79 13.67; Si50 5.99 7.69 14.95; F86 3.58 5.70 14.64"}, "run_times": ["search for the lowest product with the learned potential PET-MAD and D3(BJ), 3 runs (82 to 86 atoms): 173 to 282 s each on 16 vCPUs (AMD EPYC, Intel Xeon).", "r²SCAN+rVV10 relaxation, with the learned potential PET-MAD choosing the steps, 14 runs (80 to 86 atoms): 30 to 114 s each on 16 vCPUs (AMD EPYC, Intel Xeon).", "r²SCAN+rVV10 single point, with a search for lower electronic states, 17 runs (80 to 86 atoms): 46 to 158 s each on 16 vCPUs (AMD EPYC, Intel Xeon).", "r²SCAN+rVV10 relaxation of a molecule in the DFT code, with the learned potential PET-MAD choosing the steps, 3 runs (2 to 5 atoms): 16 to 39 s each on 8 vCPUs (AMD EPYC).", "r²SCAN+rVV10 single point of a molecule in the DFT code, with a search for lower electronic states, 3 runs (2 to 5 atoms): 18 to 38 s each on 8 vCPUs (AMD EPYC).", "relaxations with the learned potential PET-MAD and D3(BJ) (84 atoms): 162 s on 8 vCPUs (AMD EPYC).", "search for the step's paths with the learned potential PET-MAD and D3(BJ), 2 runs (86 atoms): 3,693 to 4,235 s each on 16 vCPUs (AMD EPYC).", "starts for a second search with the learned potential PET-MAD and D3(BJ), 2 runs (86 atoms): 294 to 444 s each on 8 vCPUs (AMD EPYC).", "searches for saddles and their ends with a learned potential, and not DFT, 2 runs (86 atoms): 170 to 219 s each on one shared H100.", "first guesses at the step's saddles with the learned potential PET-MAD and D3(BJ) (86 atoms): 319 s on 16 vCPUs (AMD EPYC).", "relaxations with a learned potential, and not DFT (81 atoms): 10 s on one shared H100.", "checks of the proposed structures with the learned potential PET-MAD and D3(BJ) (86 atoms): 22 s on 8 vCPUs (Intel Xeon).", "rev-vdW-DF2 single point of a molecule in the DFT code, with a search for lower electronic states, 2 runs (2 to 5 atoms): 8 to 17 s each on 8 vCPUs (AMD EPYC).", "RPBE single point of a molecule in the DFT code, with a search for lower electronic states, 2 runs (2 to 5 atoms): 5 to 10 s each on 8 vCPUs (AMD EPYC).", "HSE06-D3(BJ) single point of a molecule in the DFT code, with a search for lower electronic states, 2 runs (2 to 5 atoms): 14 to 16 s each on 8 vCPUs (AMD EPYC).", "ωB97M-V single point of a molecule in the DFT code, with a search for lower electronic states, 2 runs (2 to 5 atoms): 33 to 40 s each on 8 vCPUs (AMD EPYC).", "rev-vdW-DF2 single point, with a search for lower electronic states, 3 runs (81 to 84 atoms): 45 to 87 s each on 16 vCPUs (AMD EPYC, Intel Xeon).", "RPBE single point, with a search for lower electronic states, 3 runs (81 to 84 atoms): 25 to 130 s each on 16 vCPUs (AMD EPYC, Intel Xeon).", "HSE06-D3(BJ) single point, with a search for lower electronic states, 3 runs (81 to 84 atoms): 20 to 27 s each on one H200.", "ωB97M-V single point, with a search for lower electronic states, 2 runs (81 to 84 atoms): 35 to 40 s each on one H200.", "r²SCAN+rVV10 force constants by finite differences in the DFT code, 6 runs (81 to 86 atoms): 655 to 1,019 s each on 16 vCPUs (AMD EPYC 9755, Intel Xeon 6975P-C).", "r²SCAN+rVV10 force constants by finite differences in the DFT code, 2 runs (2 to 5 atoms): 20 to 86 s each on 8 vCPUs (AMD EPYC).", "r²SCAN+rVV10 search for saddles and their ends in the DFT code, with the learned potential PET-MAD choosing the steps (86 atoms): 3,121 s on 16 vCPUs (AMD EPYC).", "rev-vdW-DF2 single points on 3 structures in the DFT code, with a search for lower electronic states (86 atoms): 219 s on 16 vCPUs (AMD EPYC).", "RPBE single points on 3 structures in the DFT code, with a search for lower electronic states (86 atoms): 294 s on 16 vCPUs (AMD EPYC).", "HSE06-D3(BJ) single points on 3 structures in the DFT code, with a search for lower electronic states (86 atoms): 42 s on one H200.", "search for open lines to the bond with the learned potential PET-MAD and D3(BJ) (86 atoms): 690 s on 16 vCPUs (AMD EPYC).", "r²SCAN+rVV10 search for a direct attack in the DFT code, with the learned potential PET-MAD choosing the steps (86 atoms): 954 s on 16 vCPUs (AMD EPYC)."]}